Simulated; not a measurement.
{"formula": "Li4Fe2SiO7", "space_group": "P-1", "property": "refractive index and optical absorption", "method": {"name": "r²SCAN+U by independent particles, moved to HSE06's gap, without excitons, local fields, phonons or spin–orbit coupling", "program": "dft", "known_error": "We have no test on magnets, and in our tests on 54 other crystals with direct gaps over 1.2 eV, it missed the refractive index measured below the gap by 3% on average."}, "notes": ["In a magnet one shift for all transitions is crude, and those within an ion's own shell, which colour many such crystals, are missing.", "The onsets share the error of HSE06's gap. In our tests on 44 magnetic insulators of 3d metals, HSE06 missed the measured gap, mostly an edge of absorption, by 0.7 eV on average, and was usually too wide.", "The remaining notes are on the crystal's structure and ground state.", "In our tests on oxides, the gap in r²SCAN with a U missed measured ones by 0.5 eV on average, and was about as often too wide as too narrow.", "r²SCAN+U can choose the wrong magnetic order, or give one to a crystal that really has none."], "structure": {"cell": {"a": 4.913, "b": 4.985, "c": 5.039, "alpha": 95.19, "beta": 100.59, "gamma": 102.01}, "sites": [["Li", "2i", 0.1401, 0.2519, 0.549], ["Li", "2i", 0.4216, 0.8509, 0.7027], ["Fe", "2i", 0.3023, 0.5817, 0.1613], ["Si", "1a", 0, 0, 0], ["O", "1h", 0.5, 0.5, 0.5], ["O", "2i", 0.0616, 0.7, 0.8221], ["O", "2i", 0.1955, 0.9185, 0.308], ["O", "2i", 0.3307, 0.222, 0.9385]], "relaxed_in": "r²SCAN+U (U = 2.5 eV on Fe)", "starting_structure": "a calculated one from the Alexandria database"}, "values": {"refractive_index_at_long_wavelengths": 1.97, "electronic_permittivity": 3.87, "refractive_index_at_589_nm": 2.03, "refractive_index_at_589_nm_by_polarisation": {"at 33° from c": 1.96, "at 51° from b": 2.02, "at 39° from b": 2.1}, "birefringence_at_long_wavelengths": 0.118, "birefringence_at_589_nm": 0.136, "abbe_number": 21, "onset_of_direct_absorption_at_1_per_μm_eV": 3.71, "onset_above_band_gap_eV": 0.32, "onset_of_direct_absorption_at_10_per_μm_eV": 4.33, "direct_absorption_at_589_nm_per_μm": 0, "efficiency_of_an_ideal_solar_cell_0.5_μm_thick_by_direct_absorption_percent": 0.7}, "ground_state": {"method": "r²SCAN+U", "program": "dft", "energy_above_hull_meV_per_atom": 68, "magnetic_order": "antiferromagnetic"}, "notes_on_the_results": {"notes": ["Every transition is moved up by 1.01 eV, which makes the least direct gap 3.55 eV, as in HSE06. The band gap in HSE06 is 3.38 eV, and without phonons nothing is absorbed between the two.", "The transition across r²SCAN+U's least direct gap is forbidden or nearly so: its Kane energy 2|p|²/m is under 0.01 eV. The first transition at that point whose mean Kane energy is 1 eV or more lies 1.94 eV higher.", "Some polarisation reaches 1 per μm at 3.58 eV, and at 3.85 eV all of them do, a spread of 0.27 eV. The first polarisation lies at 21° from a and the last at 20° from c, 89° apart. In between, the strongest absorption falls back to 1.6 per μm, at 3.68 eV.", "Up to 11 eV, the mean ε₂, smoothed by 0.1 eV, has a peak of 5.1 at 5.3 eV."]}, "run_times": {"this_property": ["HSE06 single point with band energies (28 atoms, 36 k-points, bands at 5 k-points, spin-polarised): 77 s on 16 vCPUs (Intel Xeon).", "r²SCAN+U single point with independent-particle optics (28 atoms, 180 k-points, 90-point k-mesh for the optics, 172 bands, k·p interpolation between the k-points, spin-polarised): 2.6 min on 16 vCPUs (Intel Xeon).", "r²SCAN+U single point with independent-particle optics (28 atoms, 180 k-points, 1 k-point for the optics, 58 empty bands, spin-polarised): 54 s on 16 vCPUs (Intel Xeon).", "Together these used 77 vCPU-minutes."]}}